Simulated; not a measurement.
{"formula": "Y4PdAg3", "space_group": "P4/mmm", "property": "plasma frequency and Fermi velocity", "method": {"name": "r²SCAN", "program": "The DFT code and BoltzTraP2 26.3.1", "known_error": "In our tests on 28 metals, its plasma frequencies missed the measured ones by 13% in the median and were mostly too high, most of all in the magnets Fe and FeSn, at 1.7 and 2.6 times the measured."}, "notes": ["BoltzTraP2 interpolated the bands from 735 irreducible k-points. The sums over the Fermi surface are at 300 K, without spin–orbit coupling. The plasma frequency is Drude's, unscreened. All electrons are taken to have one mean free path λ, which isn't calculated. Correlations that make electrons heavier are left out."], "structure": {"cell": {"a": 3.583, "c": 14.454}, "sites": [["Y", "2g", 0, 0, 0.1175], ["Y", "2g", 0, 0, 0.3729], ["Pd", "1c", 0.5, 0.5, 0], ["Ag", "1d", 0.5, 0.5, 0.5], ["Ag", "2h", 0.5, 0.5, 0.2467]], "relaxed_in": "r²SCAN", "starting_structure": "a calculated one from the Alexandria database"}, "values": {"plasma_frequency_eV": 5.01, "rms_fermi_velocity_1e5_m_per_s": 5.93, "resistivity_times_mean_free_path_1e-16_ohm_m2": 12.1, "lowest_plasma_frequency_eV": 4.87, "highest_plasma_frequency_eV": 5.08, "resistivity_times_mean_free_path_along_best_axis_1e-16_ohm_m2": 11.4, "resistivity_times_mean_free_path_along_worst_axis_1e-16_ohm_m2": 13.5}, "ground_state": {"method": "r²SCAN", "program": "dft", "energy_above_hull_meV_per_atom": 11, "magnetic_order": "none"}, "notes_on_the_results": {"notes": ["The plasma frequency is 5.08 eV in the ab plane and 4.87 along c, with a root mean square of 5.01. On their own k-mesh, these sums have 0.63 states per eV and atom at the Fermi level.", "The resistivity times λ is 11.4 × 10⁻¹⁶ Ω m² in the ab plane and 13.5 along c, with a harmonic mean of 12.1."]}, "run_times": {"this_property": ["r²SCAN single point with band energies, 2 runs (8 atoms, 256 k-points): 17 s (bands at 128 k-points) and 18 s (bands at 56 k-points) on 4 vCPUs (AMD EPYC).", "r²SCAN single point with band energies, 5 runs (8 atoms, 256 k-points): from 12 s (bands at 320 k-points) to 17 s (bands at 735 k-points) on 16 vCPUs (AMD EPYC), summing to 65 s.", "BoltzTraP2, band interpolation and Boltzmann transport, 4 runs (8 atoms, 8 bands): from 9 s (56 irreducible k-points) to 15 s (128 irreducible k-points) on 4 vCPUs (Intel Xeon), summing to 51 s.", "Together these used 23 vCPU-minutes."]}}